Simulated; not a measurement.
{"formula": "TaPd5As", "space_group": "P4/mmm", "property": "relaxed structure and formation energy", "method": {"name": "r²SCAN", "program": "dft", "known_error": "On alloys and other crystals with few anions or none in our tests, it missed measured formation enthalpies by 0.05 eV per atom and volumes by 1.5% on average. Its competing phases and elements may have used any of our builds. Put on one zero, their energies agreed within 0.13 meV per atom in nine of ten, but about one magnetic run in fifty ended in another state."}, "notes": ["A learned potential took the relaxation's first steps, and DFT finished it. No distortion of lower symmetry was looked for, except any that an order of spins or orbitals brings, so the crystal may be unstable against one.", "The values with spin–orbit coupling rest on a further run, with no atom moved. All the others leave it out.", "The hull is built from a list of measured and predicted phases of these elements, in the same method. Most of those were relaxed by a learned potential and then loosely by DFT, which in a few left the potential's cell as it was.", "In our tests the cohesive energies of 22 transition metals missed by 0.4 eV per atom on average, and a compound carries its elements' errors in proportion.", "The states at the Fermi level are averaged over about 0.1 eV.", "A label such as Pd1 counts that element's sites, in the structure's order.", "The formation energy is relative to bcc Ta, fcc Pd (ferromagnetic in r²SCAN, unlike the real metal; the moments lower that metal by about 10 meV per Pd atom) and black As (not its usual form).", "Our list of phases has no other structure of this formula, so none was compared."], "structure": {"cell": {"a": 3.996, "c": 7}, "sites": [["Ta", "1a", 0, 0, 0], ["Pd", "1c", 0.5, 0.5, 0], ["Pd", "4i", 0, 0.5, 0.2735], ["As", "1d", 0.5, 0.5, 0.5]], "relaxed_in": "r²SCAN", "before_relaxation": {"source": "a calculated one from the Alexandria database", "space_group": "P4/mmm", "cell": {"a": 4.025, "c": 7.089}, "sites": [["Ta", "1a", 0, 0, 0], ["Pd", "1c", 0.5, 0.5, 0], ["Pd", "4i", 0, 0.5, 0.2741], ["As", "1d", 0.5, 0.5, 0.5]]}}, "values": {"formation_energy_eV_per_atom": -0.391, "energy_above_hull_meV_per_atom": 46, "cohesive_energy_eV_per_atom": 4.87, "band_gap_eV": 0.0, "states_at_fermi_level_per_eV_per_atom": 0.57, "unenhanced_sommerfeld_coefficient_mJ_per_K2_per_mol_of_atoms": 1.35, "density_g_per_cm3": 11.7, "volume_Å3_per_atom": 15.97, "magnetic_order": "none", "formation_energy_with_spin_orbit_eV_per_atom": -0.39, "band_gap_with_spin_orbit_eV": 0.0, "states_at_fermi_level_with_spin_orbit_per_eV_per_atom": 0.61, "dimensions_of_bonding": 3, "is_polar": false, "nearest_neighbours_Å": {"Pd–As": 2.55, "Pd–Pd": 2.77, "Ta–Pd": 2.77}, "neighbours": {"Ta": "12 Pd (8 at 2.77 and 4 at 2.83 Å) [cuboctahedron]", "Pd1": "8 Pd at 2.77 Å and 4 Ta at 2.83 Å [cuboctahedron]", "Pd2": "2 As at 2.55 Å, 2 Ta at 2.77 Å and 7 Pd (2 at 2.77, 4 at 2.83 and 1 at 3.17 Å)", "As": "8 Pd at 2.55 Å [AsPd₈ cube]"}, "shortest_distances_of_other_pairs_Å": {"Ta–Ta": 4.0}, "lowest_mixture_of_other_formulas": [{"formula": "TaPd3", "space_group": "I4/mmm", "share_of_atoms": 0.519, "formation_energy_eV_per_atom": -0.481, "structure_is_from": "the Materials Project"}, {"formula": "Pd5As2", "space_group": "P6_3", "share_of_atoms": 0.455, "formation_energy_eV_per_atom": -0.376, "structure_is_by_analogy": true}, {"formula": "TaAs", "space_group": "I4_1md", "share_of_atoms": 0.026, "formation_energy_eV_per_atom": -0.636, "structure_is_from": "the Materials Project"}], "energy_above_that_mixture_meV_per_atom": 46}, "notes_on_the_results": {"notes": ["No lower state came from starting with parallel or opposed spins."]}, "run_times": {"relaxation_and_ground_state": ["The learned potential PET-MAD, first guess at the structure, which DFT may not use (7 atoms): 11 s on 4 vCPUs (AMD EPYC).", "r²SCAN single point, 12 runs: from 4 s (7 atoms, 300 k-points, light settings) to 25 s (14 atoms, 150 k-points, spin-polarised, light settings) on 4 vCPUs (AMD EPYC), summing to 2.7 min.", "r²SCAN single point (14 atoms, 192 k-points, spin-polarised, light settings): 10 s on 16 vCPUs (AMD EPYC).", "r²SCAN relaxation (7 atoms, 384 k-points, 6 steps): 22 s on 4 vCPUs (AMD EPYC).", "r²SCAN single point with band energies (7 atoms, 384 k-points, bands at 205 k-points): 19 s on 4 vCPUs (AMD EPYC).", "r²SCAN single point with density of states (7 atoms, 216 k-points, 1,728-point k-mesh for the density of states): 11 s on 4 vCPUs (AMD EPYC).", "r²SCAN+SOC single point with density of states (7 atoms, 216 k-points, 1,728-point k-mesh for the density of states): 21 s on 16 vCPUs (AMD EPYC).", "Together these used 23 vCPU-minutes."]}}